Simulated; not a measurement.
{"formula": "Sc4CN", "space_group": "C2/m", "property": "electric field gradients and quadrupole couplings", "method": {"name": "r²SCAN", "program": "dft", "known_error": "In our tests on 74 crystals, 83 quadrupole couplings of various elements lay typically 10% from the measured ones, and within 25% four times in five, though small ones can be far off."}, "notes": ["The gradients are for atoms at rest. Vzz is the tensor's principal value of largest size. A coupling is the size of eQVzz/h, for the isotope's tabulated quadrupole moment Q (Stone, IAEA, INDC(NDS)-0833, 2021). A site's number counts its element's sites in the structure's order."], "caution": "Some of these results are doubtful; see the notes after them.", "values": {"sites": {"Sc1": {"Vzz_1e21_V_per_m2": -1.66, "asymmetry": 0.37, "Vzz_axis": "at 85° to its shortest bond (to N)", "isotope": "45Sc", "quadrupole_coupling_size_MHz": 8.82, "highest_NQR_line_MHz": 1.86}, "Sc2": {"Vzz_1e21_V_per_m2": 1.54, "asymmetry": 0.28, "Vzz_axis": "towards a neighbouring N", "isotope": "45Sc", "quadrupole_coupling_size_MHz": 8.22, "highest_NQR_line_MHz": 1.75}, "C": {"Vzz_1e21_V_per_m2": 0.8, "asymmetry": 0.19}, "N": {"Vzz_1e21_V_per_m2": 0.83, "asymmetry": 0.64, "isotope": "14N", "quadrupole_coupling_size_MHz": 0.409, "highest_NQR_line_MHz": 0.372}}}, "structure": {"cell": {"a": 10.98, "b": 3.276, "c": 5.663, "beta": 99.91}, "sites": [["Sc", "4i", 0.1127, 0, 0.3727], ["Sc", "4i", 0.3852, 0, 0.1302], ["C", "2a", 0, 0, 0], ["N", "2d", 0, 0.5, 0.5]], "relaxed_in": "r²SCAN", "starting_structure": "a calculated one from the Alexandria database"}, "ground_state": {"method": "r²SCAN", "program": "dft", "energy_above_hull_meV_per_atom": 7, "magnetic_order": "none"}, "notes_on_the_results": {"notes": ["At C and N, a coarser mesh of k-points may change the gradient by up to a quarter, or by 0.04 × 10²¹ V/m² where it is small.", "The remaining notes are on the crystal's structure and ground state.", "The crystal's relaxation moved far from the starting structure."]}, "run_times": {"this_property": ["r²SCAN single point with electric field gradients, 2 runs (6 atoms): 90 s (1,920 k-points) and 2.8 min (4,320 k-points) on 4 vCPUs (Intel Xeon)."]}}